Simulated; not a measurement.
{"formula": "EuAl2As2O7", "space_group": "R32", "property": "electric field gradients and quadrupole couplings", "method": {"name": "r²SCAN", "program": "dft", "known_error": "In our tests on 74 crystals, none a known magnet or with a U, 83 quadrupole couplings lay typically 10% from the measured ones, but small ones can be far off, and in four salts with nearly degenerate d orbitals Fe's Mössbauer splittings were mostly 1.6 to 3 times too large."}, "notes": ["The gradients are for atoms at rest. Vzz is the tensor's principal value of largest size. A coupling is the size of eQVzz/h, for the isotope's tabulated quadrupole moment Q (Stone, IAEA, INDC(NDS)-0833, 2021). A site's number counts its element's sites in the structure's order.", "Spin–orbit coupling is left out, which can move the gradients at and beside Eu. In our tests it moved some heavy elements' by next to nothing, and Bi's in Bi₂Se₃ by over half.", "We haven't compared a gradient at Eu with measurement, so the known error doesn't cover it.", "The gradients are those of the magnetic state, whose order, uneven filling of the orbitals or slight distortion can give a site a gradient or an asymmetry that the structure's symmetry forbids. Where it makes a site's atoms differ, the largest is given. An NQR line leaves out the hyperfine field of that order, which would split it.", "The remaining notes are on the crystal's structure and ground state.", "r²SCAN can make the volume of a compound of divalent Eu 5% too small.", "r²SCAN puts europium's filled 4f states too high, so the real gap may be much wider than r²SCAN's.", "r²SCAN can choose the wrong magnetic order, or give one to a crystal that really has none."], "caution": "The crystal's structure or ground state is in some doubt; see the notes after the results.", "structure": {"cell": {"a": 5.196, "c": 23.513}, "sites": [["Eu", "3a", 0, 0, 0], ["Al", "6c", 0, 0, 0.428], ["As", "6c", 0, 0, 0.2285], ["O", "3b", 0, 0, 0.5], ["O", "18f", 0.0124, 0.4038, 0.9337]], "relaxed_in": "r²SCAN", "starting_structure": "a calculated one from the Open Quantum Materials Database"}, "values": {"sites": {"Eu": {"Vzz_1e21_V_per_m2": -6.05, "asymmetry": 0.0, "isotope": "151Eu", "quadrupole_coupling_size_MHz": 132, "highest_NQR_line_MHz": 39.6}, "Al": {"Vzz_1e21_V_per_m2": -1.55, "asymmetry": 0.0, "isotope": "27Al", "quadrupole_coupling_size_MHz": 5.49, "highest_NQR_line_MHz": 1.65}, "As": {"Vzz_1e21_V_per_m2": -26.0, "asymmetry": 0.0, "Vzz_axis": "along c", "isotope": "75As", "quadrupole_coupling_size_MHz": 196, "highest_NQR_line_MHz": 97.9}, "O1": {"Vzz_1e21_V_per_m2": 3.71, "asymmetry": 0.0, "isotope": "17O", "quadrupole_coupling_size_MHz": 2.3, "highest_NQR_line_MHz": 0.689}, "O2": {"Vzz_1e21_V_per_m2": 8.74, "asymmetry": 0.46, "isotope": "17O", "quadrupole_coupling_size_MHz": 5.41, "highest_NQR_line_MHz": 1.56}}}, "ground_state": {"method": "r²SCAN", "program": "dft", "energy_above_hull_meV_per_atom": 40, "magnetic_order": "ferromagnetic", "kind_of_order_is_decided_in_this_method": false}, "notes_on_the_results": {"notes": ["By Löwdin's projections, As's p orbital along the axis of Vzz holds 0.99 electrons, and the two across it 0.57 each on average. These counts move charge from anions to cations, so they compare only between sites with like neighbours, and to about 0.03 electron. In our tests such counts followed large changes of a gradient, but not always those of about 10%.", "The remaining notes are on the crystal's structure and ground state.", "The magnetic order is undecided, since the lowest states are too close to rank with confidence."]}, "run_times": {"this_property": ["r²SCAN single point with electric field gradients (12 atoms, 196 k-points, spin-polarised): 77 s on 4 vCPUs (Intel Xeon).", "r²SCAN single point (12 atoms, 196 k-points, spin-polarised): 86 s on 4 vCPUs (Intel Xeon).", "Together these used 11 vCPU-minutes."]}}